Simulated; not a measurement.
{"formula": "Sr5PdAu2", "space_group": "I4/mcm", "property": "plasma frequency and Fermi velocity", "method": {"name": "r²SCAN", "program": "The DFT code and BoltzTraP2 26.3.1", "known_error": "In our tests on 28 metals, its plasma frequencies missed the measured ones by 13% in the median and were mostly too high, most of all in the magnets Fe and FeSn, at 1.7 and 2.6 times the measured."}, "notes": ["BoltzTraP2 interpolated the bands from 657 irreducible k-points. The sums over the Fermi surface are at 300 K, without spin–orbit coupling. The plasma frequency is Drude's, unscreened. All electrons are taken to have one mean free path λ, which isn't calculated. Correlations that make electrons heavier are left out."], "structure": {"cell": {"a": 8.181, "c": 15.685}, "sites": [["Sr", "4c", 0, 0, 0], ["Sr", "16l", 0.1742, 0.6742, 0.1439], ["Pd", "4a", 0, 0, 0.25], ["Au", "8h", 0.3768, 0.8768, 0]], "relaxed_in": "r²SCAN", "starting_structure": "a calculated one from the Alexandria database"}, "values": {"plasma_frequency_eV": 2.28, "rms_fermi_velocity_1e5_m_per_s": 3.23, "resistivity_times_mean_free_path_1e-16_ohm_m2": 33.4, "lowest_plasma_frequency_eV": 2.14, "highest_plasma_frequency_eV": 2.35, "resistivity_times_mean_free_path_along_best_axis_1e-16_ohm_m2": 31.3, "resistivity_times_mean_free_path_along_worst_axis_1e-16_ohm_m2": 38.7}, "ground_state": {"method": "r²SCAN", "program": "dft", "energy_above_hull_meV_per_atom": 32, "magnetic_order": "none"}, "notes_on_the_results": {"notes": ["The plasma frequency is 2.35 eV in the ab plane and 2.14 along c, with a root mean square of 2.28. On their own k-mesh, these sums have 0.63 states per eV and atom at the Fermi level.", "The resistivity times λ is 31.3 × 10⁻¹⁶ Ω m² in the ab plane and 38.7 along c, with a harmonic mean of 33.4."]}, "run_times": {"this_property": ["r²SCAN single point with band energies, 9 runs (16 atoms, 5×5×5 k-mesh): from 11 s (bands at 20 k-points) to 54 s (bands at 657 k-points) on 16 vCPUs, summing to 5.2 min.", "BoltzTraP2, band interpolation and Boltzmann transport, 5 runs (16 atoms, 7 bands): from 2 s (20 irreducible k-points) to 5 s (657 irreducible k-points) on 4 vCPUs (Intel Xeon), summing to 14 s.", "Together these used 84 vCPU-minutes."]}}